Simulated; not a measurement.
{"formula": "PbHf3O8", "space_group": "P2", "property": "orbital make-up of the electronic states", "method": {"name": "r²SCAN, with Löwdin's projections of the states", "program": "our DFT code", "known_error": "In our tests on 61 crystals, our DFT code and VASP agreed within 0.05 eV on a centre and 1 point on a share nine times in ten, but another choice of orbitals often changes a share by 10 to 60% of itself, and typically moves a centre by 0.1 eV, or by 0.3 for an early metal's d and 0.7 for a metal's p."}, "notes": ["Our DFT code projects the states on free atoms' orbitals, made orthogonal by Löwdin's method, and our own script averages over energy, so counts and shares are approximate.", "A shell's centre is the mean energy of the middle 80% of its filled states, over all its element's atoms, and its marks are the means around their 10% and 90% points. Its count includes its share of the bonds, so a formally empty shell has one too.", "What a shell has below the lowest energy that is counted, as in the 2s bands of N, O and F, is left out, so its count can be short.", "Energies are from the valence-band top, and states are counted down to −12 eV, or −17 for Pb 6s. A shell may have gaps between its marks, so its centre is a mean and needn't be a level. Weight in a distant band can pull a mark far out, and the centre too.", "The shares of the highest filled and the lowest empty state are means over any states that are degenerate with them. Those within 0.3 eV can differ, since a flatter band nearby can outweigh that state.", "The rest of the states lies in shells that aren't named, such as most elements' outer s, or in no orbital, as between the atoms. Most metals' empty p shells aren't projected on, so their neighbours' counts and shares take in part of that weight.", "These states are calculated without spin–orbit coupling, which would split Hf 5d and Pb 6p.", "The remaining notes are on the crystal's structure and ground state.", "The gap in r²SCAN is typically 20 to 30% too narrow, by our tests."], "values": {"filled_shells": {"Pb 6s": {"electrons_per_atom": 0.9, "centre_eV": -6.76, "lower_mark_eV": -6.9, "upper_mark_eV": -4.7}, "Pb 6p": {"electrons_per_atom": 0.9, "centre_eV": -3.42, "lower_mark_eV": -4.3, "upper_mark_eV": -1.5}, "Hf 5d": {"electrons_per_atom": 1.6, "centre_eV": -2.84, "lower_mark_eV": -4.2, "upper_mark_eV": -1.1}, "O 2p": {"electrons_per_atom": 4.9, "centre_eV": -1.87, "lower_mark_eV": -4.0, "upper_mark_eV": -0.3}}, "shares_within_0.3_eV_of_the_valence_band_top_percent": {"O 2p": 96, "Hf 5d": 2, "the rest": 2}, "shares_within_0.3_eV_of_the_conduction_band_bottom_percent": {"Pb 6s": 39, "O 2p": 35, "Hf 5d": 16, "the rest": 10}, "shares_of_the_highest_filled_state_percent": {"O 2p": 97, "Hf 5d": 1, "the rest": 1}, "shares_of_the_lowest_empty_state_percent": {"Pb 6s": 36, "O 2p": 35, "Hf 5d": 7, "the rest": 23}}, "structure": {"cell": {"a": 4.947, "b": 5.796, "c": 5.268, "beta": 90.31}, "sites": [["Pb", "1a", 0, 0, 0], ["Hf", "1b", 0, 0.3672, 0.5], ["Hf", "1c", 0.5, 0.4997, 0], ["Hf", "1d", 0.5, 0.8568, 0.5], ["O", "2e", 0.229, 0.2899, 0.8204], ["O", "2e", 0.2303, 0.0771, 0.3386], ["O", "2e", 0.2748, 0.5732, 0.3234], ["O", "2e", 0.2794, 0.7762, 0.8207]], "relaxed_in": "r²SCAN", "starting_structure": "a calculated one from the Alexandria database"}, "ground_state": {"method": "r²SCAN", "program": "our DFT code", "energy_above_hull_meV_per_atom": 35, "magnetic_order": "none"}, "run_times": {"this_property": ["Our DFT code, r²SCAN single point with density of states (12 atoms, 5×5×5 k-mesh, 1,210-point k-mesh for the density of states): 57 s on 16 vCPUs (Intel Xeon)."]}}